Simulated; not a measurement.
{"formula": "AgHfSi2O7", "space_group": "C2", "property": "electric field gradients and quadrupole couplings", "method": {"name": "r²SCAN", "program": "dft", "known_error": "In our tests on 74 crystals, none a known magnet or with a U, 83 quadrupole couplings lay typically 10% from the measured ones, but small ones can be far off, and in four salts with nearly degenerate d orbitals Fe's Mössbauer splittings were mostly 1.6 to 3 times too large."}, "notes": ["The gradients are for atoms at rest. Vzz is the tensor's principal value of largest size. A coupling is the size of eQVzz/h, for the isotope's tabulated quadrupole moment Q (Stone, IAEA, INDC(NDS)-0833, 2021). A site's number counts its element's sites in the structure's order.", "Spin–orbit coupling is left out, which can move the gradients at and beside Hf. In our tests it moved some heavy elements' by next to nothing, and Bi's in Bi₂Se₃ by over half.", "The gradients are those of the magnetic state, whose order, uneven filling of the orbitals or slight distortion can give a site a gradient or an asymmetry that the structure's symmetry forbids. Where it makes a site's atoms differ, the largest is given. An NQR line leaves out the hyperfine field of that order, which would split it.", "The remaining notes are on the crystal's structure and ground state.", "r²SCAN can choose the wrong magnetic order, or give one to a crystal that really has none."], "caution": "Some of these results are doubtful; see the notes after them.", "structure": {"cell": {"a": 6.818, "b": 8.541, "c": 4.752, "beta": 103.63}, "sites": [["Ag", "2a", 0, 0, 0], ["Hf", "2a", 0, 0.617, 0], ["Si", "4c", 0.204, 0.2898, 0.414], ["O", "2b", 0, 0.229, 0.5], ["O", "4c", 0.1215, 0.8006, 0.2857], ["O", "4c", 0.1699, 0.4562, 0.2519], ["O", "4c", 0.2444, 0.6532, 0.8011]], "relaxed_in": "r²SCAN", "starting_structure": "a calculated one from the Open Quantum Materials Database"}, "values": {"sites": {"Ag": {"Vzz_1e21_V_per_m2": -12.4, "asymmetry": 0.19}, "Hf": {"Vzz_1e21_V_per_m2": 19.6, "asymmetry": 0.19, "isotope": "177Hf", "quadrupole_coupling_size_MHz": 1597, "highest_NQR_line_MHz": 341}, "Si": {"Vzz_1e21_V_per_m2": 1.21, "asymmetry": 0.91}, "O1": {"Vzz_1e21_V_per_m2": 8.3, "asymmetry": 0.27, "Vzz_axis": "at 19° to its shortest bond (to Si)", "isotope": "17O", "quadrupole_coupling_size_MHz": 5.14, "highest_NQR_line_MHz": 1.52}, "O2": {"Vzz_1e21_V_per_m2": -6.98, "asymmetry": 0.95, "Vzz_axis": "at 86° to its shortest bond (to Si)", "isotope": "17O", "quadrupole_coupling_size_MHz": 4.32, "highest_NQR_line_MHz": 1.15}, "O3": {"Vzz_1e21_V_per_m2": 5.14, "asymmetry": 0.38, "Vzz_axis": "towards a neighbouring Si", "isotope": "17O", "quadrupole_coupling_size_MHz": 3.18, "highest_NQR_line_MHz": 0.928}, "O4": {"Vzz_1e21_V_per_m2": -7.04, "asymmetry": 0.48, "Vzz_axis": "at 87° to its shortest bond (to Si)", "isotope": "17O", "quadrupole_coupling_size_MHz": 4.36, "highest_NQR_line_MHz": 1.25}}}, "ground_state": {"method": "r²SCAN", "program": "dft", "energy_above_hull_meV_per_atom": 63, "magnetic_order": "antiferromagnetic"}, "notes_on_the_results": {"notes": ["By Löwdin's projections, O1's p orbital along the axis of Vzz holds 1.60 electrons, and the two across it 1.81 each on average; O2's p orbital along the axis of Vzz holds 1.81 electrons, and the two across it 1.66 each on average; O4's p orbital along the axis of Vzz holds 1.81 electrons, and the two across it 1.65 each on average. These counts move charge from anions to cations, so they compare only between sites with like neighbours, and to about 0.03 electron. In our tests such counts followed large changes of a gradient, but not always those of about 10%.", "Where the asymmetry is near 1, Vzz's sign and axis say little.", "The remaining notes are on the crystal's structure and ground state.", "Without a U, the gap in r²SCAN of a compound with moments on an open d shell can be several times too narrow."]}, "run_times": {"this_property": ["r²SCAN single point with electric field gradients (22 atoms, 144 k-points, spin-polarised): 36 s on 16 vCPUs (AMD EPYC).", "r²SCAN single point (22 atoms, 144 k-points, spin-polarised): 39 s on 16 vCPUs (AMD EPYC).", "Together these used 20 vCPU-minutes."]}}